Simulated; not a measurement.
{"material": "amorphous Si₃N₄", "defect": "Yb in place of Si", "method": "These results are calculated by density functional theory, in the hybrid HSE06 unless a key names another functional. The film is modelled by 6 periodic cells, with no surface, which were chosen from 32 for a low energy, a wide gap and few dangling bonds. First learned NEP potentials quenched them from the melt at about 20 K/ps and a chosen density, with springs against gas molecules, and the learned PET-MAD-S 1.6 annealed those. r²SCAN then aged each by keeping whichever of over 100 local disturbances lowered it, and r²SCAN+rVV10 relaxed it to zero stress. Plain r²SCAN then relaxed its atoms once more. Each site is a random Si atom of a cell. The film only relaxes about the defect, and isn't melted or annealed with it, so an impurity that was there during growth may be bonded otherwise. Our plane-wave PAW DFT code relaxed each charge at fixed volume and spin, first in r²SCAN (500 eV) from distorted starts and from the neighbouring charges' structures, and then in HSE06 (450 eV) from the best of those, at Γ. Spin–orbit coupling and zero-point motion are left out. Charged cells have Kumagai and Oba's correction, and vertical levels that of Gake et al., both in our own code, with the film's dielectric constants from perturbation theory in r²SCAN, at Γ in one to three of its cells.", "known_error": "In our tests, mostly on vacancies, H and main-group guests in oxides and nitrides, a site's thermodynamic level in HSE06 moved by 0.05 eV in VASP at the same structures (root mean square), by 0.2 in a cell four times as large, and by 0.2 with 60% more starts, which moved a mean of six sites by 0.1. Most hardly moved, and a few by 1 eV or more. Those starts moved HSE06's vertical levels by 0.4 eV, and formation energies in both HSE06 and r²SCAN by 0.2, apart from two sites in Si₃N₄. Where we compared them, HSE06's gaps of such cells lay from about 1.5 eV under measured ones (SiO₂ and AlN) to about 1 over (Nb₂O₅), so whether a level near an edge is in a real film's gap isn't settled.", "check_against_measurements": "We found no measured level of an identified defect in an amorphous nitride. In HSE06, eleven vertical levels in amorphous oxides were 0.9 eV from measured absorption, photoemission and detrapping energies (root mean square), which misses our bar of 0.6, though an absorption also has the attraction that these leave out. The error in a change was 1.2 eV, against 2.1 for predicting none. HSE06's thermodynamic levels in two silicate glasses failed against redox potentials in melts: under 80% of pairs were in order, and changes were worse than predicting none. A melt compensates each charge and these cells don't, and the errors follow the defect's charge, by about 1 eV for each unit.", "warnings": ["Where a relaxed state has an unpaired hole on the film's anions, its spin was only tried parallel to the 4f shell's."], "definitions": "A level is the Fermi level at which two relaxed charges are equal in energy, whatever barrier lies between them. A vertical level keeps the atoms of its first charge, and has no attraction between electron and hole. Each method's edges are its own highest filled and lowest empty levels of the same cell with nothing added. They can be tail states, and they and the film's own traps can lie on the miscoordinated atoms that a fast quench leaves. U is the level at which a charge gains an electron less that at which it loses one. It is given only at sites where every carrier is on or beside the defect, and the spin on the Yb changes in both steps with no bond between anions made or broken, so its mean needn't be the difference of the mean levels. A carrier counts as spread if under about half of it lies in a sphere of 15 atoms' volume. So small a cell can't hold a shallow, hydrogen-like state. A state with no unpaired electron is spin-restricted. Each method has its own state of each charge, which is the lowest that it found, except that one with a spread carrier has to be 0.7 eV lower to count, and one with a carrier trapped elsewhere 0.5 eV. Charges that weren't tried can be lower, as the film itself can trap further carriers. A bond is any contact within 0.45 Å of the covalent radii's sum that no third atom bridges at over 80°. Formation energies have the Fermi level at the method's own valence edge, and exchange atoms with fcc Yb and Si. They leave out what the glass itself gained, where undoing the defect shows a gain. If the Yb held all the change, its formal valence would be the charge plus 4. An atom's spin or share is that in its Voronoi cell.", "charges_tried": ["0", "−1", "−2"], "site": "5 of 6", "place_angstrom": [9.91, 2.84, 5.18], "bonds_of_the_Si_that_was_there_in_r2scan": "N at 1.68, N at 1.68, N at 1.71, N at 1.89 Å", "the_host_cells_atoms_by_number_of_bonds_in_r2scan": {"N": {"3": 62, "4": 2}, "Si": {"4": 46, "5": 2}}, "structure_before_relaxing_made_from_the_r2scan_host": {"lattice_angstrom": [[10.525, -0.231, 0.111], [-0.231, 10.888, -0.115], [0.111, -0.115, 10.634]], "positions_angstrom": {"N1": [6.14, 2.13, 5.63], "N2": [4.15, 8.65, 9.41], "N3": [0.0, 9.87, 6.11], "N4": [9.1, 1.1, 1.69], "N5": [2.66, 4.14, 2.03], "N6": [0.7, 3.73, 5.88], "N7": [0.6, 5.98, 2.21], "N8": [2.1, 9.37, 7.78], "N9": [10.3, 8.04, 4.06], "N10": [5.44, 8.87, 4.57], "N11": [0.12, 5.37, 7.87], "N12": [2.52, 6.54, 8.42], "N13": [10.25, 6.74, 10.46], "N14": [2.95, 8.1, 3.12], "N15": [2.86, 10.4, 5.28], "N16": [4.92, 2.4, 8.09], "N17": [0.61, 7.28, 6.35], "N18": [9.26, -0.08, 9.71], "N19": [9.66, 2.34, 9.97], "N20": [4.09, 3.38, 10.2], "N21": [3.01, 10.22, 1.38], "N22": [3.93, 6.18, 0.25], "N23": [1.98, 7.76, 0.43], "N24": [7.97, 9.68, 3.12], "N25": [8.22, 8.2, 5.68], "N26": [0.35, 0.19, 3.72], "N27": [6.12, 10.61, 1.55], "N28": [1.26, 1.12, 6.49], "N29": [5.15, 4.62, 6.05], "N30": [10.47, 2.83, 3.38], "N31": [7.03, 5.16, 3.85], "N32": [1.1, 1.26, 0.99], "N33": [8.49, 5.02, 9.68], "N34": [3.44, 2.35, 5.84], "N35": [2.41, 1.85, 3.49], "N36": [1.78, 5.57, 4.56], "N37": [8.13, 8.81, 0.47], "N38": [6.83, 9.54, 8.66], "N39": [6.42, 5.4, 0.99], "N40": [5.69, 7.95, 1.97], "N41": [5.95, 7.3, 7.39], "N42": [8.55, 3.98, 1.61], "N43": [3.24, 7.78, 5.89], "N44": [8.38, 3.35, 5.62], "N45": [6.32, 7.19, 10.03], "N46": [8.67, 6.76, 2.26], "N47": [4.72, 10.14, 7.23], "N48": [7.15, 2.58, 10.06], "N49": [4.84, 0.74, 3.73], "N50": [4.03, 1.66, 1.36], "N51": [7.44, 1.88, 3.26], "N52": [3.21, 0.65, 9.47], "N53": [7.64, 5.71, 6.67], "N54": [7.04, 10.66, 5.75], "N55": [5.97, 4.81, 8.76], "N56": [2.23, 3.36, 8.13], "N57": [9.67, 5.49, 4.77], "N58": [7.55, 1.21, 7.78], "N59": [4.93, 3.42, 3.47], "N60": [4.44, 6.27, 3.86], "N61": [1.66, 4.91, 10.36], "N62": [8.75, 7.65, 8.43], "N63": [0.15, 9.09, 1.59], "N64": [9.34, 1.27, 5.51], "Si65": [6.0, 5.54, 7.22], "Si66": [1.6, 10.38, 6.49], "Si67": [8.34, 9.19, 9.41], "Si68": [9.95, 9.41, 3.14], "Si69": [3.11, 4.68, 0.42], "Si70": [2.07, 8.8, 1.75], "Si71": [3.39, 1.04, 4.69], "Si72": [2.76, 0.76, 0.57], "Si73": [5.68, 3.25, 9.38], "Si74": [6.94, 5.61, 9.91], "Si75": [6.44, 10.62, 7.35], "Si76": [1.4, 4.75, 3.05], "Si77": [4.68, 0.23, 2.08], "Si78": [8.56, 3.54, 10.53], "Si79": [7.62, 5.35, 2.2], "Si80": [7.73, 0.42, 2.46], "Si81": [8.31, 1.43, 9.26], "Si82": [0.03, 0.45, 5.46], "Si83": [3.52, 10.02, 8.53], "Si84": [10.05, 1.04, 0.24], "Si85": [0.92, 6.4, 0.55], "Si86": [4.72, 7.88, 3.34], "Si87": [3.43, 2.38, 8.95], "Si88": [5.4, 6.75, 0.8], "Si89": [5.9, 2.08, 3.99], "Si90": [7.67, 7.37, 7.05], "Si91": [4.92, 2.91, 6.47], "Si92": [7.75, 1.63, 6.09], "Si93": [7.14, 9.31, 4.81], "Si94": [3.21, 7.25, 9.87], "Si95": [9.61, 6.15, 8.97], "Si96": [3.59, 2.8, 2.58], "Si97": [9.41, 7.81, 1.01], "Si98": [4.15, 9.3, 5.74], "Si99": [8.1, 4.95, 5.23], "Si100": [0.47, 5.53, 5.91], "Si101": [5.34, 4.91, 4.3], "Si102": [8.87, 2.61, 2.54], "Si103": [2.08, 7.7, 7.17], "Si104": [0.91, 1.52, 2.78], "Si105": [9.96, 6.51, 3.39], "Si106": [2.89, 6.87, 4.43], "Si107": [6.92, 9.07, 1.65], "Si108": [1.61, 4.97, 8.63], "Si109": [10.02, 8.13, 5.72], "Si110": [5.72, 8.21, 8.82], "Si111": [1.89, 2.71, 6.55], "Yb112": [9.91, 2.84, 5.18]}}, "gap_in_hse06_ev": 4.1, "gap_in_r2scan_ev": 3.12, "levels": [{"charges": "0/−1", "above_valence_edge_in_hse06_ev": 1.29, "below_conduction_edge_in_hse06_ev": 2.81, "above_valence_edge_in_r2scan_ev": 0.82, "notes_on_hse06": ["Here the spin changes on the atoms beside the Yb, and hardly on the Yb itself."]}, {"charges": "−1/−2", "above_valence_edge_in_hse06_ev": 3.02, "below_conduction_edge_in_hse06_ev": 1.08, "above_valence_edge_in_r2scan_ev": 2.08}], "vertical_levels": [{"from_charge": "0", "to_charge": "−1", "above_valence_edge_in_hse06_ev": 2.86, "below_conduction_edge_in_hse06_ev": 1.24}, {"from_charge": "−1", "to_charge": "0", "above_valence_edge_in_hse06_ev": -0.02, "below_conduction_edge_in_hse06_ev": 4.13, "notes_on_hse06": ["Here it lies within the valence band."]}, {"from_charge": "−1", "to_charge": "−2", "above_valence_edge_in_hse06_ev": 3.77, "below_conduction_edge_in_hse06_ev": 0.33}, {"from_charge": "−2", "to_charge": "−1", "above_valence_edge_in_hse06_ev": 2.22, "below_conduction_edge_in_hse06_ev": 1.89}], "states_in_hse06": [{"charge": "0", "unpaired_electrons": 2, "carriers": "on or beside the defect", "lowest_of_the_charges_tried_at_fermi_levels": "below 1.29 eV", "formation_energy_in_r2scan_ev": -0.4, "bonds_of_the_added_Yb": "N at 2.19, N at 2.22, N at 2.25, N at 2.61, N at 2.68, N at 2.92 Å", "atoms_with_most_spin": [{"atom": "Yb112", "spin": 0.95}, {"atom": "N44", "spin": 0.78, "from_the_added_atom_angstrom": 2.7, "bonds": "Si at 1.69, Si at 1.81, Yb at 2.68 Å"}, {"atom": "N57", "spin": 0.1, "from_the_added_atom_angstrom": 3.4, "bonds": "Si at 1.70, Si at 1.70, Si at 1.75 Å"}], "other_minima": [{"uncorrected_energy_over_this_in_hse06_ev": 0.91, "unpaired_electrons": 2}], "unpaired_electrons_tried_in_either_method": [2], "starts": {"HSE06": 4, "r²SCAN": 13}, "largest_force_ev_per_angstrom": 0.012, "relaxed_positions_of_atoms_that_moved_over_0.15_angstrom": {"N1": [6.33, 2.23, 5.73], "N6": [0.77, 4.0, 6.08], "N11": [0.02, 5.29, 8.23], "N26": [0.13, 0.45, 3.82], "N30": [10.77, 3.01, 3.01], "N31": [6.95, 5.4, 3.83], "N33": [8.44, 4.94, 9.82], "N36": [1.84, 5.56, 4.34], "N38": [6.78, 9.38, 8.7], "N41": [6.07, 7.12, 7.36], "N42": [8.47, 3.97, 1.77], "N44": [8.75, 3.52, 4.67], "N48": [7.07, 2.52, 10.17], "N51": [7.5, 1.82, 3.41], "N53": [7.81, 5.43, 6.65], "N54": [7.0, 10.46, 5.89], "N57": [9.72, 5.69, 4.67], "N58": [7.27, 1.04, 7.99], "N64": [9.21, 1.5, 6.19], "Si65": [6.09, 5.4, 7.2], "Si68": [9.96, 9.57, 3.2], "Si75": [6.31, 10.42, 7.47], "Si76": [1.34, 4.63, 2.88], "Si78": [8.48, 3.46, 10.72], "Si81": [8.15, 1.29, 9.41], "Si82": [-0.12, 0.71, 5.58], "Si90": [7.79, 7.19, 7.07], "Si92": [7.6, 1.2, 6.28], "Si95": [9.56, 6.12, 9.19], "Si99": [8.17, 5.07, 4.97], "Si100": [0.62, 5.59, 5.53], "Si102": [8.98, 2.85, 3.01], "Si105": [10.04, 6.64, 3.3], "Si110": [5.7, 8.05, 8.78], "Yb112": [9.42, 3.47, 7.27]}}, {"charge": "−1", "unpaired_electrons": 1, "carriers": "on or beside the defect", "lowest_of_the_charges_tried_at_fermi_levels": "above 1.29 eV and below 3.02 eV", "formation_energy_in_r2scan_ev": 0.42, "correction_included_in_hse06_ev": -0.17, "bonds_of_the_added_Yb": "N at 2.17, N at 2.21, N at 2.27, N at 2.30, N at 2.55 Å", "atoms_with_most_spin": [{"atom": "Yb112", "spin": 0.97}], "unpaired_electrons_tried_in_either_method": [1], "starts": {"HSE06": 2, "r²SCAN": 15}, "largest_force_ev_per_angstrom": 0.007, "relaxed_positions_of_atoms_that_moved_over_0.15_angstrom": {"N1": [6.31, 2.12, 5.7], "N4": [9.33, 0.29, 1.83], "N6": [0.8, 4.03, 6.02], "N9": [10.3, 8.33, 3.95], "N11": [-0.03, 5.25, 8.19], "N19": [9.5, 2.16, 10.29], "N24": [7.86, 9.62, 3.24], "N26": [0.2, 0.5, 3.85], "N30": [10.71, 3.02, 3.07], "N31": [6.97, 5.55, 3.85], "N33": [8.48, 4.92, 9.95], "N36": [1.85, 5.58, 4.31], "N38": [6.78, 9.37, 8.73], "N41": [6.07, 7.14, 7.36], "N42": [8.44, 4.0, 1.92], "N44": [8.56, 3.62, 4.89], "N48": [7.07, 2.51, 10.21], "N51": [7.62, 1.81, 3.3], "N53": [7.84, 5.51, 6.68], "N54": [7.0, 10.43, 5.93], "N55": [6.09, 4.69, 8.75], "N57": [9.74, 5.84, 4.64], "N58": [7.31, 1.04, 8.02], "N59": [5.08, 3.43, 3.49], "N64": [9.22, 1.46, 6.15], "Si65": [6.13, 5.42, 7.21], "Si68": [9.87, 9.79, 2.98], "Si75": [6.31, 10.43, 7.51], "Si76": [1.32, 4.66, 2.87], "Si78": [8.47, 3.43, 10.87], "Si81": [8.18, 1.27, 9.48], "Si82": [-0.08, 0.7, 5.58], "Si84": [10.05, 0.81, 0.39], "Si89": [6.07, 2.08, 4.02], "Si90": [7.8, 7.23, 7.09], "Si92": [7.61, 1.16, 6.3], "Si93": [7.12, 9.17, 4.84], "Si95": [9.55, 6.07, 9.19], "Si99": [8.19, 5.21, 4.99], "Si100": [0.62, 5.64, 5.49], "Si102": [8.93, 3.08, 3.35], "Si104": [0.93, 1.69, 2.79], "Si105": [10.05, 6.77, 3.27], "Si110": [5.71, 8.04, 8.79], "Si111": [1.94, 2.85, 6.5], "Yb112": [9.37, 3.49, 7.01]}}, {"charge": "−2", "unpaired_electrons": 0, "carriers": "on or beside the defect", "lowest_of_the_charges_tried_at_fermi_levels": "above 3.02 eV", "formation_energy_in_r2scan_ev": 2.5, "correction_included_in_hse06_ev": 0.09, "bonds_of_the_added_Yb": "N at 2.35, N at 2.36, N at 2.36, N at 2.49, N at 2.62, Si at 3.32 Å", "unpaired_electrons_tried_in_either_method": [0], "starts": {"HSE06": 1, "r²SCAN": 14}, "largest_force_ev_per_angstrom": 0.047, "relaxed_positions_of_atoms_that_moved_over_0.15_angstrom": {"N1": [6.3, 2.11, 5.7], "N4": [9.33, 0.29, 1.83], "N6": [0.81, 4.01, 6.03], "N9": [10.3, 8.31, 3.95], "N11": [0.02, 5.32, 8.2], "N19": [9.51, 2.17, 10.29], "N24": [7.85, 9.62, 3.24], "N26": [0.26, 0.46, 3.83], "N30": [10.7, 3.01, 3.07], "N31": [6.95, 5.59, 3.85], "N33": [8.48, 4.93, 9.93], "N36": [1.82, 5.58, 4.32], "N38": [6.77, 9.4, 8.74], "N41": [6.05, 7.17, 7.37], "N42": [8.44, 4.0, 1.9], "N44": [8.47, 3.6, 4.84], "N48": [7.08, 2.52, 10.2], "N51": [7.59, 1.81, 3.25], "N53": [7.8, 5.55, 6.67], "N54": [6.96, 10.42, 5.93], "N57": [9.72, 5.83, 4.67], "N58": [7.34, 1.05, 8.0], "N64": [9.2, 1.41, 6.01], "Si65": [6.12, 5.44, 7.21], "Si68": [9.89, 9.77, 2.98], "Si75": [6.31, 10.45, 7.51], "Si76": [1.31, 4.65, 2.89], "Si78": [8.47, 3.44, 10.87], "Si81": [8.18, 1.28, 9.47], "Si82": [-0.07, 0.68, 5.56], "Si84": [10.04, 0.82, 0.4], "Si89": [6.07, 2.09, 4.02], "Si90": [7.79, 7.25, 7.08], "Si92": [7.63, 1.16, 6.26], "Si93": [7.12, 9.17, 4.84], "Si95": [9.57, 6.09, 9.18], "Si99": [8.18, 5.18, 5.01], "Si100": [0.59, 5.6, 5.53], "Si102": [8.9, 3.08, 3.34], "Si104": [0.94, 1.68, 2.79], "Si105": [10.04, 6.74, 3.28], "Si110": [5.7, 8.06, 8.8], "Yb112": [9.26, 3.45, 7.2]}}]}